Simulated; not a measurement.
{"fragment": "AlH2Cp", "formula": "AlC5H7", "abbreviations": {"Cp": "cyclopentadienyl, C5H5"}, "face": "Al₃Ti(110)", "about": "Part of a network of reactions for the thermal atomic layer deposition of Al3Ti on itself. The slab was cut from the crystal at rev-vdW-DF2's lattice (a = 3.833, c = 8.610 Å), and is 8.1 Å thick, with its lowest 57% of atoms held and Al outermost. In rev-vdW-DF2 it had the lowest surface energy of 23 endings of 9 low-index faces that aren't polar, each in its smallest cell, at chemical potentials midway between those of the film's equilibria with its two neighbouring solids. In rev-vdW-DF2's tests of this slab with Cl, CO and an adatom, a finer k-mesh than the energies' moved an energy of adsorption by up to 0.03 eV (1.9%), a wider cell (where the site was the same) by 0.007 eV (0.5%), and more held layers by 0.07 eV (4.5%), where the percentages are of those energies' mean size.", "method": "Plane-wave PAW DFT. rev-vdW-DF2 made the structures and vibrations, from starts that learned potentials proposed, and r²SCAN+rVV10, optB88-vdW and RPBE are single points on those structures. optB88-vdW is close kin to rev-vdW-DF2, so their agreement shows little, and RPBE has no dispersion, so it binds large fragments too weakly. A star marks what is adsorbed. Each fragment is alone in its cell on a clean face, where a film that grows is crowded and rough. Energies are electronic, with no zero-point energy unless they say so. The slab is Al66Ti18, with its lowest 48 atoms held, in a cell of 1.40 nm² by 25 Å, with a dipole correction. Its k-mesh is 2×2 shifted for structures and 3×3 shifted for energies, which are extrapolated from a Gaussian smearing of 0.2 eV. Each energy had a search for lower electronic states. rev-vdW-DF2's also tested for a magnet, and the other methods have spin only where it found one. Free molecules and solids were relaxed in rev-vdW-DF2 too, in cells and meshes of their own, and each method has one cutoff for them and the slab. Atoms count as bonded within 1.22 times the sum of their covalent radii plus 0.1 Å, and hollows of different stacking aren't told apart. Wavenumbers are with the slab held still, so by the reduced mass the stretch of a bond to one of its atoms is too low, by up to about half where that atom is much the lighter.", "search": "The learned potential PET-MAD relaxed 112 starts, which were made by docking it at random sites. It then tried 96 changes to the lowest. Another learned potential relaxed 144 more starts. DFT relaxed 3 of the proposed structures.", "known_errors": ["Against 9 binding energies of H, O and small molecules on Ru, Rh and Ir, derived from measurements, the mean absolute error was 0.33 eV (29% of the mean size) in rev-vdW-DF2, 0.49 (43%) in r²SCAN+rVV10, 0.33 (29%) in optB88-vdW and 0.29 (25%) in RPBE. In rev-vdW-DF2, all of them were too strong. RPBE's error is mostly that of NH₃ and two alkanes, which it binds too weakly or not at all. In rev-vdW-DF2, 7 differences between them of over 0.2 eV (0.61 on average) were 25% off, and 100% had the right sign. So rev-vdW-DF2 missed our pass mark (0.2 eV and 25%, with differences under 50% off and 85% right in sign). Trends between faces are barely tested. No measured case had a halogen, a precursor or a large ligand, or was on Mo or a compound.", "In all 26 whole reactions that were checked against tabulated enthalpies (of metal halides, carbonyls and RuO₄), all four methods put the way from the gaseous precursor to the film too far uphill, by a mean 1.6 to 1.9 eV a molecule (47% to 57% of the mean size). Their spread doesn't show this error, and how it's shared among the steps is unknown.", "A random 75 early fragments were searched again, about three times as hard and from another seed. In rev-vdW-DF2 that found a state over 0.1 eV lower (3% of a mean formation energy) in 6 of them, by at most 0.8 eV. The larger ones among them had had about 50 to 65 starts on PET-MAD, where later ones have 112."], "first_starts_that_became_something_else_on_PET-MAD": {"AlH(Cp)* + H*": 9, "AlH(CpH)*": 2, "AlH2(cyclo[CCHCHCHCH])* + H*": 1, "Al(Cp)* + 2 H*": 1}, "adsorption_energy_eV": {"reaction": "AlH2Cp(g) → AlH2(Cp)*", "rev-vdW-DF2": -2.25, "r²SCAN+rVV10": -2.45, "optB88-vdW": -2.19, "RPBE": -1.33, "range": "1.12 eV, 55% of their mean size (0.26 eV without RPBE)", "signs": "agree"}, "formation_energy_eV": {"reaction": "Al(solid) + 5 CH4(g) → AlH2(Cp)* + 6.5 H2(g)", "rev-vdW-DF2": 4.33, "r²SCAN+rVV10": 4.96, "optB88-vdW": 4.22, "RPBE": 5.83, "range": "1.61 eV, 33% of their mean size (0.74 eV without RPBE)", "signs": "agree"}, "desorption": {"about": "Whole, by detailed balance with an ideal gas, assuming that every collision sticks with no barrier, on 15 sites a nm². It may react sooner. The adsorbate's atoms vibrate harmonically on a rigid slab, with imaginary modes and those under 50 cm⁻¹ raised to that, which understates the entropy of what is loosely bound.", "°C": [200, 300, 400], "rev-vdW-DF2_zero_point_change_on_adsorbing_eV": 0.03, "free_energy_of_adsorption_at_10_Pa_eV": {"rev-vdW-DF2": [-0.86, -0.58, -0.3], "r²SCAN+rVV10": [-1.06, -0.78, -0.5], "optB88-vdW": [-0.8, -0.51, -0.24], "RPBE": [0.06, 0.35, 0.63]}, "log10_rate_constant_per_s": {"rev-vdW-DF2": [-5.3, -1.2, 1.6], "r²SCAN+rVV10": [-7.4, -3.0, 0.1], "optB88-vdW": [-4.6, -0.6, 2.1], "RPBE": [4.6, 6.9, 8.5], "range": [12.0, 9.9, 8.4], "range_without_RPBE": [2.8, 2.4, 2.0]}}, "in_rev-vdW-DF2": {"bonded": "Al to 4 Al and 1 Ti; H to 1 Al (×2)", "bonds_to_the_slab_Å": {"Al1–Al(s)": [2.62, 2.62, 3.12, 3.12], "Al1–Ti(s)": [2.64], "H12–Al(s)": [1.77], "H13–Al(s)": [1.76]}, "own_bonds_Å": {"Al1–C2": 2.13, "C2–C4": 1.44, "C4–C6": 1.4, "C6–C8": 1.44, "C2–C10": 1.44, "C8–C10": 1.4, "Al1–H12": 1.8, "Al1–H13": 1.8}, "bader_charge_e": -1.27, "bader_charges_e": {"Al1": 1.12, "C2": -0.45, "C4": -0.1, "C6": -0.17, "C8": -0.16, "C10": -0.1}, "work_function_eV": {"clean": 4.3, "with_it": 3.99}, "d_band_centre_of_the_bonded_atoms_when_clean_eV": 1.23, "largest_move_of_a_slab_atom_Å": 0.12, "wavenumbers_cm-1": "53 70 78 137 170 200 215 220 388 496 580 602 648 739 745 768 818 822 858 874 976 993 1043 1052 1057 1098 1123 1227 1237 1267 1321 1364 1400 1445 3080 3104 3114 3125 3130", "poses_and_their_eV_above_it_on_the_structures_mesh": [["Al to 4 Al and 1 Ti; H to 1 Al (×2)", 0.0], ["Al to 4 Al and 1 Ti; H to 1 Al (×2)", 0.39]], "structure_Å": "Al1 0.00 0.00 1.31; C2 0.01 -1.03 3.17; H3 0.00 -0.14 3.81; C4 1.18 -1.84 2.94; H5 2.21 -1.50 3.07; C6 0.77 -3.11 2.53; H7 1.41 -3.96 2.34; C8 -0.67 -3.13 2.54; H9 -1.28 -4.01 2.35; C10 -1.13 -1.88 2.95; H11 -2.17 -1.59 3.09; H12 -1.21 1.26 1.74; H13 1.21 1.26 1.74; Ti(s) 0.00 -0.39 -1.31; Al(s) -1.37 -2.49 0.03; Al(s) 1.43 1.82 0.08; Al(s) 1.38 -2.49 0.03; Al(s) -1.43 1.82 0.08"}, "run_times": ["a search for a fragment's poses with the learned potential PET-MAD (97 atoms): 757 s on 16 vCPUs (AMD EPYC).", "relaxations with a learned potential, and not DFT (97 atoms): 35 s on one shared H100.", "rev-vdW-DF2 relaxation of a slab, 4 runs (84 to 97 atoms): 22 to 641 s each on 16 vCPUs (AMD EPYC, Intel Xeon).", "rev-vdW-DF2 single point on a slab, with a search for lower electronic states, 3 runs (84 to 97 atoms): 16 to 247 s each on 16 vCPUs (AMD EPYC).", "r²SCAN+rVV10 single point on a slab, with a search for lower electronic states, 2 runs (84 to 97 atoms): 87 to 117 s each on 16 vCPUs (AMD EPYC).", "optB88-vdW single point on a slab, with a search for lower electronic states, 2 runs (84 to 97 atoms): 23 to 66 s each on 16 vCPUs (AMD EPYC, Intel Xeon).", "RPBE single point on a slab, with a search for lower electronic states, 2 runs (84 to 97 atoms): 21 to 131 s each on 16 vCPUs (AMD EPYC, Intel Xeon).", "rev-vdW-DF2 force constants of an adsorbate by finite differences in the DFT code, 3 runs (97 atoms): 478 to 1,293 s each on 16 vCPUs (Intel Xeon)."]}